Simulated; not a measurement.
{"formula": "Ca2YAl9", "space_group": "R-3m", "property": "relaxed structure and formation energy", "method": {"name": "r²SCAN", "program": "dft", "known_error": "On alloys and other crystals with few anions or none in our tests, it missed measured formation enthalpies by 0.05 eV per atom and volumes by 1.5% on average. Its competing phases and elements may have used any of our builds. Put on one zero, their energies agreed within 0.13 meV per atom in nine of ten, but about one magnetic run in fifty ended in another state."}, "notes": ["A learned potential took the relaxation's first steps, and DFT finished it. No distortion of lower symmetry was looked for, except any that an order of spins or orbitals brings, so the crystal may be unstable against one.", "The hull is built from a list of measured and predicted phases of these elements, in the same method. Most of those were relaxed by a learned potential and then loosely by DFT, which in a few left the potential's cell as it was.", "In our tests the cohesive energies of 22 transition metals missed by 0.4 eV per atom on average, and a compound carries its elements' errors in proportion.", "The states at the Fermi level are averaged over about 0.1 eV.", "A label such as Al1 counts that element's sites, in the structure's order.", "The formation energy is relative to fcc Ca, hcp Y (ferromagnetic in r²SCAN, unlike the real metal; the moments lower that metal by about 40 meV per Y atom) and fcc Al.", "Our list of phases has no other structure of this formula, so none was compared."], "structure": {"cell": {"a": 5.571, "c": 26.643}, "sites": [["Ca", "6c", 0, 0, 0.1423], ["Y", "3a", 0, 0, 0], ["Al", "3b", 0, 0, 0.5], ["Al", "6c", 0, 0, 0.3349], ["Al", "18h", 0.1645, 0.8355, 0.2519]], "relaxed_in": "r²SCAN", "before_relaxation": {"source": "a calculated one from the Alexandria database", "space_group": "R-3m", "cell": {"a": 5.59, "c": 26.844}, "sites": [["Ca", "6c", 0, 0, 0.1421], ["Y", "3a", 0, 0, 0], ["Al", "3b", 0, 0, 0.5], ["Al", "6c", 0, 0, 0.3349], ["Al", "18h", 0.1645, 0.8355, 0.2517]]}}, "values": {"formation_energy_eV_per_atom": -0.304, "energy_above_hull_meV_per_atom": 33, "cohesive_energy_eV_per_atom": 3.69, "band_gap_eV": 0.0, "states_at_fermi_level_per_eV_per_atom": 0.46, "unenhanced_sommerfeld_coefficient_mJ_per_K2_per_mol_of_atoms": 1.1, "density_g_per_cm3": 2.86, "volume_Å3_per_atom": 19.89, "magnetic_order": "none", "dimensions_of_bonding": 3, "is_polar": false, "nearest_neighbours_Å": {"Al–Al": 2.68, "Ca–Al": 3.22, "Y–Al": 3.22}, "neighbours": {"Ca": "12 Al (6 at 3.22, 3 at 3.28 and 3 at 3.33 Å), 3 Ca at 3.47 Å and 1 Y at 3.79 Å", "Y": "18 Al (6 at 3.22 and 12 at 3.53 Å) and 2 Ca at 3.79 Å", "Al1": "6 Al at 2.80 Å and 6 Ca at 3.28 Å [icosahedron]", "Al2": "9 Al (3 at 2.68, 3 at 2.72 and 3 at 3.22 Å) and 3 Y at 3.22 Å", "Al3": "7 Al at 2.68 to 2.82 Å, 3 Ca (2 at 3.22 and 1 at 3.33 Å) and 2 Y at 3.53 Å [icosahedron]"}, "lowest_mixture_of_other_formulas": [{"formula": "CaAl2", "space_group": "Fd-3m", "share_of_atoms": 0.5, "formation_energy_eV_per_atom": -0.363, "structure_is_from": "the Materials Project"}, {"formula": "YAl3", "space_group": "P6_3/mmc", "share_of_atoms": 0.333, "formation_energy_eV_per_atom": -0.468, "structure_is_from": "the Materials Project"}, {"formula": "Al", "share_of_atoms": 0.167}], "energy_above_that_mixture_meV_per_atom": 33}, "notes_on_the_results": {"notes": ["No moments survive from a start with parallel spins."]}, "run_times": {"relaxation_and_ground_state": ["The learned potential PET-MAD, first guess at the structure, which DFT may not use (12 atoms): 15 s on 4 vCPUs (AMD EPYC).", "r²SCAN single point, 4 runs (12 atoms): from 9 s (196 k-points, light settings) to 20 s (392 k-points) on 4 vCPUs (AMD EPYC), summing to 57 s.", "r²SCAN relaxation, 2 runs (12 atoms): 7 s (196 k-points, 5 steps) and 9 s (392 k-points, 4 steps) on 16 vCPUs (AMD EPYC).", "r²SCAN single point with band energies (12 atoms, 196 k-points, bands at 98 k-points): 12 s on 16 vCPUs (AMD EPYC).", "Together these used 12 vCPU-minutes."]}}